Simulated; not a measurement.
{"material": "amorphous Zr₉₂La₈ oxide", "nominal_atomic_percent": {"La": 2.7, "O": 66.22, "Zr": 31.08}, "how_its_cells_were_made": "The learned potential PET-MAD-S 1.6 cooled 6 melts of about 100 atoms (starting temperature 3700 to 4200 K) at 82 to 760 K/ps, with its pressure corrected to DFT's, to 45% of their starting temperature, and then to 300 K in a few ps. VASP, in r²SCAN+rVV10 without spin, then relaxed each glass's atoms and volume at 0 K. Springs kept the hot anions from pairing. So fast a quench leaves more disorder than a real glass has, and the composition may really crystallise or unmix.", "cell": "Number 1 of 6. One cell's values scatter about the glass's.", "atoms_in_the_cell": {"La": 2, "O": 65, "Zr": 31}, "structure": {"method": "A learned potential's quench, last relaxed in r²SCAN+rVV10 by our DFT code.", "cubic_cell_side_angstrom": 10.692, "positions_angstrom": {"La": [[6.7, 2.59, 10.57], [5.76, 6.97, 6.55]], "O": [[5.27, 3.25, 5.09], [10.06, 8.65, 4.48], [3.47, 9.73, 2.92], [8.09, 1.13, 2.81], [2.51, 4.39, 10.52], [9.58, 3.73, 6.94], [4.2, 4.9, 6.81], [2.46, 2.58, 5.22], [0.02, 1.47, 6.64], [1.99, 7.14, 1.95], [10.05, 6.88, 10.11], [7.77, 5.37, 3.67], [2.16, 10.55, 8.32], [7.1, 6.86, 8.58], [2.21, 7.38, 4.4], [4.84, 0.67, 4.39], [6.91, 9.33, 6.83], [10.67, 9.63, 9.85], [2.12, 7.76, 7.28], [4.87, 5.92, 4.12], [7.84, 9.13, 3.2], [6.63, 8.79, 10.55], [8.71, 0.02, 7.86], [10.59, 8.89, 7.12], [8.11, 2.91, 4.71], [10.45, 1.59, 9.56], [5.05, 8.55, 4.92], [4.81, 9.07, 7.83], [9.79, 4.27, 9.75], [5.17, 7.23, 1.83], [0.98, 10.51, 4.28], [1.83, 7.55, 9.85], [3.07, 1.77, 2.53], [8.14, 3.71, 1.57], [4.43, 1.97, 0.22], [7.89, 0.43, 10.53], [7.38, 5.0, 10.17], [2.77, 4.56, 2.91], [10.6, 1.42, 2.37], [7.94, 7.28, 5.38], [10.17, 6.19, 4.43], [1.33, 5.1, 8.21], [3.9, 10.2, 10.11], [1.93, 1.81, 0.15], [6.63, 1.29, 6.09], [10.48, 3.67, 4.52], [1.73, 9.92, 1.05], [4.39, 6.71, 9.18], [8.83, 0.13, 5.26], [10.15, 6.86, 2.01], [5.12, 4.9, 0.68], [7.08, 4.88, 6.63], [3.0, 10.0, 5.75], [7.58, 6.57, 1.46], [5.72, 0.35, 1.85], [10.67, 4.36, 1.85], [5.81, 0.89, 8.87], [5.49, 3.3, 2.56], [7.49, 2.89, 8.16], [4.22, 1.4, 7.04], [9.79, 9.64, 1.59], [9.55, 6.23, 7.27], [4.68, 3.4, 8.84], [1.79, 5.05, 5.41], [2.05, 2.76, 8.17]], "Zr": [[3.4, 5.02, 8.71], [8.66, 7.3, 3.38], [0.9, 3.34, 9.73], [5.65, 2.97, 7.05], [8.63, 1.82, 6.57], [9.74, 10.47, 3.48], [0.13, 0.09, 8.19], [9.21, 5.36, 0.73], [3.14, 8.76, 8.84], [6.15, 6.71, 10.39], [6.05, 5.37, 2.51], [0.42, 6.97, 8.32], [6.95, 10.06, 8.92], [3.6, 4.4, 4.82], [3.64, 0.22, 1.29], [1.42, 8.76, 5.51], [8.26, 4.99, 8.34], [8.84, 5.01, 5.4], [3.96, 7.86, 3.31], [5.14, 10.3, 6.13], [7.32, 10.02, 1.43], [0.94, 3.44, 6.32], [3.58, 3.47, 1.33], [8.76, 9.01, 6.15], [6.32, 1.89, 3.84], [1.06, 5.78, 3.2], [0.26, 0.48, 0.55], [2.75, 0.8, 4.32], [9.42, 2.95, 2.93], [0.63, 8.1, 0.74], [3.61, 1.36, 8.96]]}}, "density": {"method": "The volume that VASP's r²SCAN+rVV10 gave after the learned potential's quench.", "known_error": "It was 4% from the measured density (root mean square) in 45 oxide glasses and dense films.", "g_per_cm3": 5.63}, "thermal_conductivity": {"method": "Calculated by the harmonic theory of Allen and Feldman, in r²SCAN+rVV10 without spin, by our plane-wave PAW DFT code. That relaxed the cell's atoms again at its volume, to 0.003 eV/Å, and found its force constants by perturbation theory, at 500 eV and Γ. They were interpolated to 4×4×4 wavevectors, with the long-ranged forces of the Born charges. A mode's diffusivity sums its couplings to the others by the heat flux, and we gave that sum's delta function a Gaussian's standard deviation of 1.2 meV, which is four spacings of the lower half of the modes. The modes have Bose–Einstein statistics, and the structure is frozen at every temperature. Anharmonicity, the long free paths of sound waves, any electrons' heat and a film's interfaces are left out.", "known_error": "It usually reads low, and it failed its check on films. For about 55 bulk oxide glasses at room temperature, it gave a median 0.8 of the measured value, and 0.65 to 1.1 for eight in ten. About a quarter of those were measured as diffusivities, which we multiplied by our own heat capacities. For 19 oxide and nitride films the median was 0.8 too, but that range was 0.5 to 1.6, and it predicted the changes between one laboratory's films no better than assuming none. In–Zn and In–Ga–Zn oxides read 0.45 to 0.75, and no oxide of Hf or Zr could be checked. Other temperatures are nearly unchecked, and the cold values can be much lower still, as Si₃N₄'s was at 100 K.", "at_300_k_w_per_m_k": 1.04, "along_x_y_and_z_at_300_k_w_per_m_k": [1.03, 0.991, 1.09], "by_temperature_w_per_m_k": {"100 K": 0.495, "150 K": 0.709, "200 K": 0.861, "250 K": 0.966, "300 K": 1.04, "400 K": 1.13, "500 K": 1.18, "600 K": 1.2}}, "dielectric_response": {"method": "Perturbation theory in r²SCAN+rVV10 by our DFT code, on a shifted 2×2×2 mesh, with the ions' part from the harmonic modes at Γ. One soft mode can dominate that part in a cell.", "known_error": "These weren't themselves checked against measurements. In 356 oxide cells both constants were a median 2% above those of a method in VASP, whose static constant erred by about 25% against measured oxides. That one was 1.6 to 1.8 times too high for five of nine films with much La or Zr, and only 0.4 to 0.6 of the four highest measured constants, those of Nb₂O₅, SrTa₂O₆, LaLuO₃ and a bismuth borate.", "electronic_dielectric_constant": 4.77, "static_dielectric_constant": 29.0, "mean_born_charges_e": {"La": 4.33, "O": -2.59, "Zr": 5.15}}, "notes_on_the_results": {"remarks": ["4 of the 6 melts showed Bragg peaks at first, and ended amorphous only when cooled again, faster."]}, "run_times": ["r²SCAN+rVV10 relaxation, perturbation theory with a field and Allen–Feldman sums in our DFT code (98 atoms): 504 s on 16 vCPUs (AMD EPYC)."]}